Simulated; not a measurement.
{"formula": "Ag2SnTeSe2", "space_group": "Cmc2_1", "property": "point defect", "of": {"defect": "Te vacancy"}, "method": {"name": "HSE06 supercell at one k-point, with the atoms held where r²SCAN+rVV10 left them after a search in PBEsol, and corrected for its size", "program": "VASP 6.6.1, with our DFT code for the band gap and the permittivities, and pydefect 0.10.1 for the correction", "known_error": "Seven anion vacancies' levels were 0.5 eV from measured ones on average."}, "notes": ["Charges from +2 to −2 were calculated, in a supercell of 48 atoms whose images lie 10.5 Å apart. There, at one mean-value k-point, away from Γ, VASP relaxed twelve defect structures with PBEsol, and then, with r²SCAN+rVV10, the best at each charge that the defect held. A relaxation stops, often at its first step in the second functional, once it is predicted to gain under 4 meV more in the first or 8 meV in the second, and that gain is counted. One that runs out of steps may have up to 50 meV left. The size correction (after Kumagai and Oba) uses a static permittivity of 10.7 to 12.9 by axis, from our DFT code's perturbation theory with r²SCAN. That functional gives this crystal a direct gap of only 0.27 eV, so the permittivity is a rough one, from a coarse k-mesh that avoids the points of high symmetry.", "The remaining notes are on the crystal's structure and ground state.", "The ground state's two gaps alone don't show whether spin–orbit coupling has inverted the bands.", "r²SCAN+rVV10 puts Cu's and Ag's filled d levels too high, so such a compound's gap is typically 0.6 to 1.1 eV too narrow, and can close."], "caution": "Some of these results are doubtful; see the notes after them.", "values": {"host_band_gap_eV": 0.75, "stable_charges": [0, -1], "transition_levels": [{"charges": "0/-1", "above_valence_band_eV": null, "below_conduction_band_eV": null}]}, "structure": {"cell": {"a": 12.781, "b": 7.557, "c": 7.246}, "sites": [["Ag", "8b", 0.1724, 0.1549, 0], ["Sn", "4a", 0, 0.3161, 0.4534], ["Te", "4a", 0, 0.3271, 0.8446], ["Se", "8b", 0.1682, 0.1672, 0.3611]], "relaxed_in": "r²SCAN+rVV10", "starting_structure": "a calculated one from the Alexandria database"}, "ground_state": {"method": "r²SCAN+rVV10", "program": "our DFT code", "energy_above_hull_meV_per_atom": 61, "magnetic_order": "none"}, "notes_on_the_results": {"notes": ["VASP then ran HSE06 on three of the defect's structures and on the perfect cell, with the atoms held. Those are the states that were stable in r²SCAN or might become so, and the hybrid hasn't tested any other charge. The valence-band top is the perfect cell's highest level, moved by r²SCAN's step from its k-point to the true top, and the gap of 0.7 eV is HSE06's by our DFT code. These values leave out spin–orbit coupling, which narrows the ground state's gap by 0.09 eV.", "A carrier that is widely spread in r²SCAN isn't shown to be localised in the hybrid. In so small a cell its exchange with itself and the size correction then make its level too deep, so that isn't settled. In our tests such acceptors came out 0.15 to 0.35 eV deeper than measured.", "As the Fermi level rises through the gap, the defect's charge goes from 0 to −1. (0/−1) isn't settled, and came out 0.42 eV above the valence-band top and 0.33 eV below the conduction-band bottom. No positive state was found to be stable in the gap.", "Counting from the valence-band top, the study from r²SCAN+rVV10's energies, in the same gap, has (0/−1) at 0.22 eV; (−1/−2) at 0.48 eV. Not all of that study's levels are settled.", "At a charge of 0, its 2 nearest Ag (at first 2.80 Å away) move about 0.5 Å outwards, and its 2 nearest Sn (at first 2.81 to 2.84 Å away) move about 0.5 Å inwards. At a charge of −1, with one unpaired electron and 73% of the atoms' spin on two Sn, four Se and one Te, its 2 nearest Ag (at first 2.80 Å away) move about 0.5 Å outwards, and its 2 nearest Sn (at first 2.81 to 2.84 Å away) move about 0.55 Å inwards."]}, "run_times": {"this_property": ["Our DFT code, r²SCAN single point, 2 runs (12 atoms): 8 s (36 k-points) and 26 s (5×5×5 k-mesh) on 4 vCPUs.", "Our DFT code, r²SCAN single point with band energies, 3 runs (12 atoms, 72 k-points): from 17 s (bands at 4 k-points) to 1.8 min (bands at 76 k-points) on 4 vCPUs (Intel Xeon), summing to 2.4 min.", "Our DFT code, HSE06 single point with band energies, 2 runs (12 atoms, 60 k-points): 3.6 min (bands at 2 k-points) and 4.6 min (bands at 5 k-points) on 16 vCPUs (AMD EPYC).", "Our DFT code, HSE06 single point (12 atoms, 60 k-points): 3.1 min on 16 vCPUs (AMD EPYC).", "Our DFT code, r²SCAN single point with band energies (12 atoms, 64 k-points, bands at 4 k-points): 22 s on 4 vCPUs (AMD EPYC).", "Our DFT code, r²SCAN DFPT permittivity and Born charges with their ground state (12 atoms, 3×3×3 k-mesh): 4.0 min on 16 vCPUs (AMD EPYC).", "Our DFT code, r²SCAN DFPT Γ-point phonons with their ground state (12 atoms, 3×3×3 k-mesh): 17 min on 16 vCPUs (AMD EPYC).", "pydefect, finite-size charge corrections, 13 runs: 2 to 3 s each on 4 vCPUs (AMD EPYC), summing to 34 s.", "Its runs, timed or not, include those on the perfect crystal, and the semilocal search for the defect's structures."]}}